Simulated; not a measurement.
{"material": "amorphous SiO₂/largely crystalline HfO₂ with an oxide layer of 75% Sn and 25% Y", "family": "dipole layers between amorphous silica and largely crystalline hafnia", "design": {"dopant": "Sn", "codopant": "Y", "share": 25}, "added_cations_1e14_per_cm2": {"Sn": 5.44, "Y": 1.81}, "method": "Learned potentials made this structure. NEP89 quenched the two films, and PET-MAD relaxed them, and then, with every mass set to 25 u, melted the middle of the stack at 5000 K, held it at 3200 K for 4.5 ps, cooled it to 1400 K in 9 ps and then to 100 K, and relaxed it. r²SCAN at 500 eV (PAW, Γ point, dipole correction) then relaxed it for up to 12 steps, towards 0.12 eV/Å. Atoms tagged 0 stayed where the potentials put them, and those tagged 2 moved as one body. The undoped stacks' and crystalline oxides' values were calculated beforehand in the DFT code, with the same PAW files. A threshold shift is the vacuum step of a blank, which is the same stack with a layer of HfO₂, less this stack's.", "check_against_measurements": "This method missed its check: for six elements, differences between mean shifts were 0.32 V off, where 0.25 was allowed and predicting no change gives 0.44. That supports a large change's direction, and not its size. The other quantities are unchecked. No measured shift was compared for Sn. Measured with Y alone, in other stacks: −0.14 V for 0.1 nm of its oxide, and −0.22 V for 0.7 nm (Zheng et al., IEEE Transactions on Electron Devices, 2022).", "limits": "There is no silicon channel, gate metal or fixed charge, and the layer was put at the interface by hand. The potentials have no explicit long-range electrostatics. PET-MAD's energies favour large dipoles more than r²SCAN's do, so it probably exaggerates differences between layers. The slab's free faces can set its gap. The melt's height is fixed by an assumed volume for each oxide, which the added thickness mostly repeats.", "note": "This is one small glass. Its step scatters from glass to glass by 0.6 to 1.2 V, depending on the layer, so only the mean of many is a prediction. A state's shares are as the DFT code divides it among the atoms, and another division would give other shares.", "zero_of_the_shifts": "The blank only adds HfO₂ to HfO₂, which should shift nothing, yet its vacuum step lies 0.26 ± 0.05 V from that of the stack with no layer, for an unknown cause. So the zero of these shifts is unsure by about that much, and those from the blank were mostly more negative than the measured ones. This layer's mean shift is negative from the blank and positive from the stack with no layer, so the calculation doesn't show which way it moves a threshold.", "threshold_shift_of_all_cells_V": {"mean": -0.056, "standard_error": 0.067, "cells": 123, "mean_from_the_stack_with_no_layer": 0.187}, "r2SCAN": {"vacuum_step_hafnia_less_silica_eV": -2.004, "slab_gap_eV": 2.864, "highest_filled_state_shares": {"O": 0.93, "Si": 0.07, "Hf": 0.0, "Y": 0.0, "Sn": 0.0}, "lowest_empty_state_shares": {"O": 0.59, "Si": 0.02, "Hf": 0.09, "Y": 0.01, "Sn": 0.3}, "threshold_shift_V": -0.381, "largest_force_left_eV_per_angstrom": 0.2, "dopants": {"Sn": {"effective_coordination_number": 5.35, "oxygen_bond_angstrom": 2.064, "share_of_its_oxygens_on_Si": 0.24, "share_of_its_oxygens_on_Hf": 0.76}, "Y": {"effective_coordination_number": 5.65, "oxygen_bond_angstrom": 2.268, "share_of_its_oxygens_on_Si": 0.45, "share_of_its_oxygens_on_Hf": 0.73}}, "Si_O_Si_bridges": 40, "oxygens_on_one_Si": 15, "O_O_bonds": 0}, "structure_from_the_learned_potentials": {"cell_angstrom": [10.5, 10.5, 29.0], "elements": "O Si Si Si O O O Si O O O Si Si O Si O Si Si Si O Si O O Si O O O Si Si O O O O O Si O O Si O O Si O O O O Si O O Si O O O O Si O Si O O O Si Si O O Si O O O O O O O O Hf O O Hf O O O O Hf O O Hf Hf O Hf O O O Hf O Hf O O O O O Hf O Hf O O O Hf O O Hf O O Hf Hf O O Hf O O O O Hf Hf O O O O Hf O Hf O O Hf O O O Hf O O O Hf O Hf O O Hf O Y O O O O Sn O O Sn O O Y O Sn Sn O O Sn Sn O O O", "tags": "11100011111001000110111001011001110001011000001100101011000001110010000121212211121221122211111221212111221211112122221122111122221211222222112111111111111111111111111", "positions_angstrom": [[4.099, 4.156, 12.478], [4.655, 4.465, 10.995], [6.502, 7.267, 9.015], [1.159, 3.825, 5.81], [6.919, 7.622, 5.826], [6.469, 1.469, 6.048], [10.438, 4.2, 9.797], [10.203, 4.278, 11.427], [7.717, 2.304, 13.601], [5.207, 0.26, 13.608], [3.113, 8.176, 10.335], [8.874, 3.632, 6.136], [10.361, 4.846, 8.311], [2.884, 9.574, 13.605], [3.841, 4.795, 5.614], [1.033, 4.197, 7.397], [7.846, 0.888, 6.725], [8.169, 0.729, 9.855], [3.175, 9.775, 10.018], [4.77, 3.497, 5.215], [7.26, 5.306, 11.326], [9.862, 2.76, 11.963], [9.41, 7.741, 14.928], [8.081, 8.376, 6.71], [1.217, 0.791, 8.047], [8.792, 5.043, 11.607], [1.856, 8.238, 7.228], [3.687, 6.329, 16.131], [0.495, 10.477, 9.216], [8.982, 2.022, 6.429], [10.392, 9.069, 8.68], [6.249, 4.081, 10.933], [5.648, 8.233, 9.965], [4.343, 6.611, 17.646], [2.26, 1.358, 6.945], [3.602, 4.779, 7.213], [3.718, 9.927, 8.438], [9.323, 2.414, 13.444], [2.317, 4.683, 5.022], [9.769, 0.763, 9.906], [4.243, 9.822, 12.74], [7.567, 8.204, 8.269], [1.594, 2.268, 5.796], [10.159, 4.002, 5.184], [4.715, 6.122, 5.293], [6.066, 3.047, 6.098], [4.509, 6.067, 10.838], [7.24, 0.751, 11.044], [0.318, 7.854, 7.704], [0.245, 6.421, 8.477], [1.664, 10.285, 10.284], [8.157, 9.908, 6.169], [9.288, 10.143, 17.912], [4.162, 3.597, 8.156], [0.78, 4.956, 12.396], [4.509, 7.654, 10.967], [7.372, 3.883, 5.574], [3.384, 2.216, 7.757], [7.768, 0.681, 8.31], [3.17, 9.232, 7.061], [5.41, 7.195, 6.302], [3.932, 3.792, 9.728], [7.262, 6.243, 9.993], [0.925, 1.688, 15.215], [5.585, 6.609, 7.818], [2.811, 0.039, 6.168], [4.029, 10.456, 11.22], [9.612, 7.793, 6.583], [8.996, 4.578, 7.458], [4.389, 8.449, 6.371], [5.712, 3.369, 7.67], [7.822, 0.005, 14.908], [4.263, 10.476, 23.549], [7.116, 3.578, 18.5], [5.736, 10.477, 22.164], [3.118, 10.433, 19.906], [2.971, 8.734, 23.922], [8.256, 6.975, 21.97], [4.338, 1.549, 19.55], [7.132, 8.734, 20.381], [6.401, 1.327, 14.769], [8.259, 3.476, 21.971], [7.382, 8.351, 16.548], [4.263, 3.477, 23.552], [6.847, 5.229, 22.456], [4.593, 3.604, 18.025], [8.355, 7.053, 19.888], [5.73, 6.978, 22.162], [0.164, 1.726, 23.972], [0.164, 8.728, 23.975], [5.966, 1.852, 18.201], [1.922, 5.125, 20.165], [8.511, 3.481, 19.936], [7.106, 1.701, 20.246], [1.623, 10.476, 18.506], [3.01, 10.478, 21.964], [5.411, 8.725, 23.977], [2.911, 4.886, 16.124], [9.515, 3.476, 23.553], [2.054, 3.085, 18.033], [1.597, 5.231, 22.45], [1.96, 8.712, 20.401], [9.52, 5.308, 19.999], [9.764, 3.45, 18.248], [1.6, 1.728, 22.449], [0.479, 6.98, 22.159], [1.801, 3.053, 14.941], [6.85, 1.727, 22.457], [9.645, 8.757, 20.038], [9.592, 1.552, 19.867], [2.568, 9.279, 15.507], [5.852, 5.202, 18.644], [5.735, 3.478, 22.165], [7.052, 5.216, 20.362], [1.6, 8.729, 22.448], [0.484, 10.478, 22.159], [0.162, 5.228, 23.975], [5.409, 5.228, 23.978], [2.171, 0.792, 15.703], [3.232, 3.442, 19.763], [9.513, 6.977, 23.552], [8.261, 10.471, 21.972], [1.712, 7.232, 18.372], [6.561, 10.39, 18.35], [4.795, 1.392, 16.573], [5.717, 8.632, 17.741], [3.008, 3.479, 21.968], [9.518, 10.474, 23.551], [8.222, 5.229, 23.926], [8.224, 1.729, 23.927], [8.205, 10.391, 19.777], [2.968, 5.233, 23.921], [4.282, 9.081, 16.462], [7.439, 5.038, 16.37], [6.849, 8.727, 22.455], [3.004, 6.986, 21.966], [0.483, 3.479, 22.16], [2.972, 1.73, 23.921], [4.26, 6.979, 23.55], [5.412, 1.727, 23.978], [3.14, 7.052, 19.778], [4.296, 8.79, 19.37], [8.222, 8.726, 23.928], [8.792, 3.471, 16.423], [9.641, 3.626, 14.528], [0.515, 5.34, 18.402], [4.964, 6.265, 15.132], [2.472, 7.191, 15.469], [1.88, 1.827, 20.311], [5.156, 3.229, 14.917], [0.55, 1.726, 18.506], [4.772, 8.277, 12.433], [9.5, 7.141, 18.06], [8.53, 6.657, 16.289], [7.364, 2.078, 16.539], [10.162, 5.266, 16.318], [0.996, 5.126, 14.543], [6.778, 6.968, 18.529], [9.071, 9.503, 15.924], [3.495, 2.918, 16.25], [10.417, 1.836, 16.51], [0.617, 9.162, 16.36], [5.376, 4.856, 13.847], [0.376, 8.795, 18.419], [6.68, 5.84, 12.77], [10.39, 1.242, 14.024], [4.379, 5.295, 19.977]]}, "structure_after_r2SCAN": {"cell_angstrom": [10.5, 10.5, 29.0], "elements": "O Si Si Si O O O Si O O O Si Si O Si O Si Si Si O Si O O Si O O O Si Si O O O O O Si O O Si O O Si O O O O Si O O Si O O O O Si O Si O O O Si Si O O Si O O O O O O O O Hf O O Hf O O O O Hf O O Hf Hf O Hf O O O Hf O Hf O O O O O Hf O Hf O O O Hf O O Hf O O Hf Hf O O Hf O O O O Hf Hf O O O O Hf O Hf O O Hf O O O Hf O O O Hf O Hf O O Hf O Y O O O O Sn O O Sn O O Y O Sn Sn O O Sn Sn O O O", "tags": "11100011111001000110111001011001110001011000001100101011000001110010000121212211121221122211111221212111221211112122221122111122221211222222112111111111111111111111111", "positions_angstrom": [[4.327, 4.106, 12.522], [4.776, 4.392, 11.002], [6.514, 7.255, 9.005], [1.159, 3.825, 5.81], [6.919, 7.622, 5.826], [6.469, 1.469, 6.048], [10.412, 4.116, 9.726], [10.174, 4.169, 11.322], [7.766, 2.242, 13.748], [5.033, 0.052, 13.6], [3.092, 8.092, 10.274], [8.874, 3.632, 6.136], [10.361, 4.846, 8.311], [2.73, 9.299, 13.416], [3.841, 4.795, 5.614], [1.033, 4.197, 7.397], [7.846, 0.888, 6.725], [8.182, 0.707, 9.851], [3.16, 9.7, 9.984], [4.77, 3.497, 5.215], [7.345, 5.332, 11.311], [9.642, 2.656, 11.7], [9.238, 7.424, 14.592], [8.081, 8.376, 6.71], [1.217, 0.791, 8.047], [8.893, 5.107, 11.604], [1.856, 8.238, 7.228], [3.525, 6.023, 15.953], [0.503, 10.467, 9.206], [8.982, 2.022, 6.429], [10.392, 9.069, 8.68], [6.386, 4.071, 10.894], [5.626, 8.195, 9.948], [4.057, 6.276, 17.522], [2.26, 1.358, 6.945], [3.602, 4.779, 7.213], [3.718, 9.927, 8.438], [9.309, 2.182, 13.186], [2.317, 4.683, 5.022], [9.775, 0.737, 9.889], [4.143, 9.626, 12.666], [7.567, 8.204, 8.269], [1.594, 2.268, 5.796], [10.159, 4.002, 5.184], [4.715, 6.122, 5.293], [6.066, 3.047, 6.098], [4.539, 5.972, 10.754], [7.316, 0.716, 11.093], [0.318, 7.854, 7.704], [0.245, 6.421, 8.477], [1.665, 10.233, 10.272], [8.157, 9.908, 6.169], [9.139, 9.825, 17.589], [4.162, 3.597, 8.156], [0.887, 4.671, 12.229], [4.486, 7.546, 10.9], [7.372, 3.883, 5.574], [3.384, 2.216, 7.757], [7.768, 0.681, 8.31], [3.17, 9.232, 7.061], [5.41, 7.195, 6.302], [4.02, 3.71, 9.752], [7.317, 6.27, 9.988], [0.87, 1.392, 14.866], [5.585, 6.609, 7.818], [2.811, 0.039, 6.168], [4.021, 10.344, 11.195], [9.612, 7.793, 6.583], [8.996, 4.578, 7.458], [4.389, 8.449, 6.371], [5.712, 3.369, 7.67], [7.757, -0.264, 14.53], [4.084, 10.132, 23.202], [6.931, 3.379, 18.124], [5.557, 10.133, 21.817], [2.949, 10.092, 19.567], [2.792, 8.389, 23.574], [8.077, 6.631, 21.622], [4.157, 1.21, 19.282], [6.933, 8.365, 19.984], [6.316, 1.068, 14.662], [8.08, 3.132, 21.623], [7.224, 8.056, 16.229], [4.084, 3.132, 23.204], [6.668, 4.885, 22.108], [4.404, 3.273, 17.788], [8.172, 6.697, 19.526], [5.552, 6.633, 21.814], [-0.015, 1.382, 23.625], [-0.015, 8.383, 23.627], [5.831, 1.566, 17.96], [1.722, 4.782, 19.806], [8.33, 3.149, 19.556], [6.932, 1.409, 19.882], [1.445, 10.134, 18.164], [2.831, 10.133, 21.616], [5.232, 8.381, 23.63], [2.784, 4.567, 15.927], [9.336, 3.132, 23.205], [1.89, 2.702, 17.699], [1.418, 4.887, 22.102], [1.751, 8.375, 20.047], [9.34, 4.958, 19.647], [9.571, 3.086, 17.862], [1.422, 1.384, 22.101], [0.3, 6.636, 21.812], [1.806, 2.73, 14.64], [6.672, 1.382, 22.11], [9.453, 8.411, 19.709], [9.41, 1.219, 19.514], [2.403, 8.959, 15.292], [5.586, 4.882, 18.447], [5.556, 3.133, 21.817], [6.877, 4.91, 20.049], [1.421, 8.385, 22.1], [0.305, 10.134, 21.811], [-0.017, 4.884, 23.627], [5.23, 4.884, 23.63], [2.051, 0.47, 15.458], [3.02, 3.081, 19.46], [9.334, 6.633, 23.204], [8.082, 10.126, 21.624], [1.492, 6.888, 18.042], [6.392, 10.071, 18.054], [4.681, 1.058, 16.338], [5.579, 8.31, 17.507], [2.829, 3.135, 21.62], [9.339, 10.13, 23.203], [8.043, 4.885, 23.578], [8.045, 1.385, 23.579], [8.048, 10.049, 19.426], [2.789, 4.889, 23.573], [4.097, 8.734, 16.288], [7.308, 4.657, 15.476], [6.67, 8.383, 22.107], [2.825, 6.642, 21.618], [0.304, 3.135, 21.812], [2.793, 1.386, 23.573], [4.081, 6.634, 23.202], [5.233, 1.382, 23.63], [2.928, 6.706, 19.451], [4.128, 8.451, 19.114], [8.043, 8.382, 23.58], [8.691, 3.101, 15.929], [9.827, 3.352, 14.219], [0.312, 4.986, 18.06], [4.892, 6.015, 15.114], [2.333, 6.853, 15.217], [1.671, 1.479, 19.972], [5.134, 2.965, 14.824], [0.36, 1.376, 18.13], [4.735, 8.118, 12.387], [9.291, 6.811, 17.714], [8.32, 6.33, 15.913], [7.298, 1.68, 16.414], [9.905, 4.944, 16.027], [0.998, 4.881, 14.321], [6.629, 6.545, 18.095], [8.912, 9.166, 15.586], [3.399, 2.593, 15.969], [10.284, 1.509, 16.113], [0.441, 8.818, 16.044], [5.684, 4.654, 13.932], [0.196, 8.455, 18.101], [6.753, 5.823, 12.757], [10.375, 0.968, 13.625], [4.175, 4.932, 19.803]]}, "run_times": ["melt and quench of 2 cells with the learned potential PET-MAD, 64 runs (167 atoms): 2,192 to 5,399 s each on 4 vCPUs (AMD EPYC, Intel Xeon).", "r²SCAN relaxation, 127 runs (167 atoms): 117 to 1,279 s each on 16 vCPUs (AMD EPYC, Intel Xeon).", "HSE06 single point, 4 runs (167 atoms): 496 to 995 s each on 16 vCPUs (AMD EPYC, Intel Xeon)."]}